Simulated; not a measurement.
{"formula": "K2CuFeCl6", "space_group": "Fm-3m", "property": "magnetocrystalline anisotropy and orbital moments", "method": {"name": "r²SCAN with spin–orbit coupling, in the projected form, by second variation", "program": "dft", "known_error": "On insulators with first-row d³ or high-spin d⁵ ions in our tests, it missed the measured anisotropy by up to 0.35 meV per magnetic atom. On eight of those in the DFT code, second variation missed by up to 0.13 meV, which was half of that crystal's measured value, and gave the wrong sign for one with a tiny anisotropy. r²SCAN has no unique form for spins that can tilt. On 60 random magnets with small cells, in the DFT code but with older PAW data and coarser k-meshes, the spin–orbit part in its multicollinear form, which we trust less, differed from the projected form's by a median of 21%, and had the other sign for 6. In the projected form, second variation came within 10% of self-consistent runs for 56 of the 58 of those that had both."}, "notes": ["The anisotropy is for 0 K, and includes the dipolar energy. We haven't tested the orbital moments against measurements.", "The remaining notes are on the crystal's structure and ground state.", "r²SCAN binds monovalent Cu in halides too weakly against divalent Cu and the metal, by 0.3 to 0.5 eV for each Cu atom in our tests against measurement. So it makes the real CuCl, CuBr and CuI unstable, and halides with less Cu too stable.", "In our tests on five chlorides and bromides, the gap in r²SCAN with a U was up to 1.5 eV too narrow.", "r²SCAN+U can choose the wrong magnetic order, or give one to a crystal that really has none."], "caution": "The crystal's structure or ground state is in some doubt; see the notes after the results.", "structure": {"cell": {"a": 9.775}, "sites": [["K", "8c", 0.25, 0.25, 0.25], ["Cu", "4a", 0, 0, 0], ["Fe", "4b", 0.5, 0.5, 0.5], ["Cl", "24e", 0.2525, 0, 0]], "relaxed_in": "r²SCAN+U (U = 2.5 eV on Fe)", "starting_structure": "a calculated one from the Open Quantum Materials Database"}, "values": {"anisotropy_constant_MJ_per_m3": -0.05, "anisotropy_energy_meV_per_magnetic_atom": -0.073, "easy_plane_at_right_angles_to": "c", "direction_is_clear_of_the_known_error": false, "orbital_moments_μB": {"spins along c": {"Cu": 0.009, "Fe": 0.04}, "spins along a": {"Cu": 0.003, "Fe": 0.038}}}, "ground_state": {"method": "r²SCAN+U", "program": "dft", "energy_above_hull_meV_per_atom": 45, "magnetic_order": "antiferromagnetic"}, "notes_on_the_results": {"notes": ["In the calculated order, spins are opposed in 2/3 of the Fe–Fe pairs at 6.91 Å and in none at 9.78 Å. The real crystal's pattern can be another.", "Spin–orbit coupling is added to the collinear state by second variation. In r²SCAN the spin moments within atomic spheres are Cu ±0.06, Fe ±3.85, Cl ±0.08 μB. This calculation leaves out the U, so its moments and gap differ from the ground state's. Without spin–orbit coupling, and on a rough k-mesh, the gap is about 0.4 eV.", "The spins come out lying in the plane at right angles to c. Along c they cost 0.073 meV per magnetic atom more, so K = −0.050 MJ/m³, to within about 0.001 from the k-points and their smearing. In our tests on insulators semilocal functionals have missed by as much as this K, so which direction is easiest is in some doubt. The order has less symmetry than the crystal, and this is for the domain whose spins are reversed by the shortest step along [011] and kept by that along [110].", "In meV per magnetic atom, the energy along a less that along c is made of −0.053 from spin–orbit coupling in second variation and −0.019 from the dipolar fields between the atoms (without a sample's shape). Half the change in each element's spin–orbit energy is K +0.000, Cu −0.022, Fe −0.081, Cl +0.046. That splits what two elements cause together equally between them, and would add up to the first part if second order were exact.", "Orbital moments are means over a site's atoms, projected on orthogonalised (Löwdin) atomic orbitals, in second variation, and positive where parallel to the atom's spin.", "The dipolar part is summed over the spin density of the run without spin–orbit coupling. It leaves out each atom's field on itself, taking an atom to be all the points that lie nearest to it.", "In its projected form, r²SCAN sees the spin density only along the direction that is being tested, so a tilt of the spins away from that direction has no exchange field.", "The finest k-mesh has 256 points, with a smearing of 0.05 eV. The directions are compared by their free energies at that smearing. The PAW data and the cutoff, of 561 eV, are the defaults of the DFT code.", "The remaining notes are on the crystal's structure and ground state.", "Another structure of this formula, one from our own calculations in space group P4/mnc, lies 27 meV per atom below the crystal.", "In its magnetic order, a distortion strains the crystal by up to 1.5% and shifts atoms by up to 0.05 Å, which is averaged out in the structure that is given."]}, "run_times": {"this_property": ["r²SCAN single point (20 atoms, 32 k-points, spin-polarised): 50 s on 4 vCPUs (Intel Xeon).", "NumPy and SciPy, dipolar sum over the spin density: 31 s on 4 vCPUs (Intel Xeon).", "r²SCAN single point with force-theorem magnetic anisotropy, continued from the converged state, 2 runs (20 atoms, 32 k-points, spin-polarised): 2.9 min and 6.5 min (256-point k-mesh for the non-self-consistent bands) on 4 vCPUs (Intel Xeon).", "Together these used 43 vCPU-minutes."]}}